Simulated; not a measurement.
{"material": "amorphous ZrSiO₄", "defect": "C in place of O", "method": "These results are calculated by density functional theory, in the hybrid HSE06 unless a key names another functional. The film is modelled by 6 periodic cells, with no surface, which were chosen from 8 for a low energy, a wide gap and few dangling bonds. First the learned potential PET-MAD-S 1.6 quenched them from the melt at about 70 K/ps, with springs to keep hot anions from pairing. r²SCAN then aged each by keeping whichever of over 100 local disturbances lowered it, and r²SCAN+rVV10 relaxed it to zero stress. Plain r²SCAN then relaxed its atoms once more. Each site is a random O atom of a cell. The film only relaxes about the defect, and isn't melted or annealed with it, so an impurity that was there during growth may be bonded otherwise. Our plane-wave PAW DFT code relaxed each charge at fixed volume and spin, first in r²SCAN (500 eV) from distorted starts and from the neighbouring charges' structures, and then in HSE06 (450 eV) from the best of those, at Γ. Spin–orbit coupling and zero-point motion are left out. Charged cells have Kumagai and Oba's correction, and vertical levels that of Gake et al., both in our own code, with the film's dielectric constants from perturbation theory in r²SCAN, at Γ in one to three of its cells.", "known_error": "In our tests, mostly on vacancies, H and main-group guests in oxides and nitrides, a site's thermodynamic level in HSE06 moved by 0.05 eV in VASP at the same structures (root mean square), by 0.2 in a cell four times as large, and by 0.2 with 60% more starts, which moved a mean of six sites by 0.1. Most hardly moved, and a few by 1 eV or more. Those starts moved HSE06's vertical levels by 0.4 eV, and formation energies in both HSE06 and r²SCAN by 0.2, apart from two sites in Si₃N₄. Where we compared them, HSE06's gaps of such cells lay from about 1.5 eV under measured ones (SiO₂ and AlN) to about 1 over (Nb₂O₅), so whether a level near an edge is in a real film's gap isn't settled.", "check_against_measurements": "In HSE06, eleven vertical levels in amorphous oxides were 0.9 eV from measured absorption, photoemission and detrapping energies (root mean square), which misses our bar of 0.6, though an absorption also has the attraction that these leave out. The error in a change was 1.2 eV, against 2.1 for predicting none. HSE06's thermodynamic levels in two silicate glasses failed against redox potentials in melts: under 80% of pairs were in order, and changes were worse than predicting none. A melt compensates each charge and these cells don't, and the errors follow the defect's charge, by about 1 eV for each unit.", "definitions": "A level is the Fermi level at which two relaxed charges are equal in energy, whatever barrier lies between them. A vertical level keeps the atoms of its first charge, and has no attraction between electron and hole. Each method's edges are its own highest filled and lowest empty levels of the same cell with nothing added. They can be tail states, and they and the film's own traps can lie on the miscoordinated atoms that a fast quench leaves. U is the level at which a charge gains an electron less that at which it loses one. It is given only at sites where every carrier is on or beside the defect, so its mean needn't be the difference of the mean levels. A carrier counts as spread if under about half of it lies in a sphere of 15 atoms' volume. So small a cell can't hold a shallow, hydrogen-like state. A state with no unpaired electron is spin-restricted. Each method has its own state of each charge, which is the lowest that it found, except that one with a spread carrier has to be 0.7 eV lower to count, and one with a carrier trapped elsewhere 0.5 eV. Charges that weren't tried can be lower, as the film itself can trap further carriers. A bond is any contact within 0.45 Å of the covalent radii's sum that no third atom bridges at over 80°. Formation energies have the Fermi level at the method's own valence edge, and exchange atoms with graphite and O₂ molecules. They leave out what the glass itself gained, where undoing the defect shows a gain. An atom's spin or share is that in its Voronoi cell.", "charges_tried": ["+2", "+1", "0", "−1", "−2"], "site": "3 of 6", "place_angstrom": [9.02, -0.09, 9.77], "bonds_of_the_O_that_was_there_in_r2scan": "Zr at 2.01, Zr at 2.16, Zr at 2.17 Å", "the_host_cells_atoms_by_number_of_bonds_in_r2scan": {"O": {"2": 35, "3": 36, "4": 1}, "Si": {"4": 18}, "Zr": {"5": 2, "6": 12, "7": 4}}, "structure_before_relaxing_made_from_the_r2scan_host": {"lattice_angstrom": [[10.848, -0.002, -0.094], [0.002, 11.508, -0.171], [-0.094, -0.176, 11.243]], "positions_angstrom": {"O1": [0.78, 3.13, 5.16], "O2": [8.02, 4.83, 6.69], "O3": [3.99, 6.51, 6.01], "O4": [7.89, 0.67, 5.81], "O5": [2.69, 11.34, 8.39], "O6": [3.62, 6.67, 0.74], "O7": [9.21, 7.22, 9.17], "O8": [5.0, 9.96, 8.96], "O9": [8.06, 8.43, 2.76], "O10": [6.27, 6.5, 0.48], "O11": [8.39, 2.78, 8.98], "O12": [2.01, 3.77, 9.98], "O13": [9.93, 1.72, 6.6], "O14": [1.41, 6.09, 8.55], "O15": [4.26, 0.64, 5.85], "O16": [6.31, 8.15, 7.55], "O17": [3.59, 4.4, 3.79], "O18": [5.92, 10.49, 6.37], "O19": [2.33, 8.51, 7.72], "O20": [8.98, 3.4, 0.19], "O21": [10.34, 4.21, 2.33], "O22": [10.35, 4.62, 9.74], "O23": [9.97, 0.84, 4.06], "O24": [1.38, 7.99, 1.55], "O25": [10.65, 4.18, 7.25], "O26": [-0.04, 9.41, 8.21], "O27": [10.43, 7.43, 3.07], "O28": [1.72, 0.41, 10.93], "O29": [10.73, 1.99, 9.95], "O30": [5.35, 2.07, 4.16], "O31": [4.7, 7.31, 9.29], "O32": [9.02, 5.8, 1.0], "O33": [6.46, 0.85, 8.43], "O34": [1.26, 10.71, 3.89], "O35": [2.81, 1.86, 3.83], "O36": [6.04, 3.16, 10.44], "O37": [8.55, 5.71, 4.28], "O38": [10.49, 9.04, 5.04], "O39": [7.59, 8.79, 5.36], "O40": [4.85, 2.76, 1.59], "O41": [5.09, 6.25, 2.82], "O42": [9.86, 6.91, 6.44], "O43": [4.05, 2.05, 8.38], "O44": [5.1, 8.67, 1.5], "O45": [7.59, 5.12, 9.41], "O46": [1.25, 6.22, -0.11], "O47": [3.81, 4.74, 8.21], "O48": [2.45, 8.43, 10.49], "O49": [1.62, 5.68, 3.09], "O50": [8.16, 10.02, 7.68], "O51": [7.44, 3.96, 2.23], "O52": [3.29, 8.52, 3.32], "O53": [0.8, 0.64, 2.0], "O54": [7.84, 10.41, 0.95], "O55": [4.06, 1.56, -0.35], "O56": [8.59, 3.05, 4.76], "O57": [6.32, 4.44, 4.81], "O58": [9.15, 1.08, 1.29], "O59": [1.45, 2.14, 7.64], "O60": [3.57, 10.86, 1.86], "O61": [10.12, 10.1, 2.32], "O62": [6.59, 1.1, 0.5], "O63": [7.26, 12.07, 2.9], "O64": [7.05, 8.5, 10.0], "O65": [6.07, 3.52, 7.81], "O66": [5.33, 10.14, 3.67], "O67": [1.95, 2.95, 1.56], "O68": [1.73, 7.52, 5.07], "O69": [9.23, 8.39, 0.35], "O70": [3.9, 3.2, 6.08], "O71": [0.03, 9.95, 10.64], "Si72": [4.3, 9.6, 2.57], "Si73": [7.0, 9.33, 6.71], "Si74": [9.64, 3.15, 10.04], "Si75": [2.3, 7.48, 0.33], "Si76": [6.91, 3.65, 9.17], "Si77": [5.07, 7.05, 1.38], "Si78": [0.38, 2.84, 6.69], "Si79": [5.72, 8.52, 9.04], "Si80": [8.79, 9.31, 1.65], "Si81": [0.07, 11.42, 3.08], "Si82": [4.45, 3.42, 7.59], "Si83": [8.87, 4.24, 1.58], "Si84": [7.67, 0.48, 1.53], "Si85": [1.13, 5.06, 9.76], "Si86": [9.09, 1.59, 5.17], "Si87": [3.94, 2.0, 4.99], "Si88": [7.89, 4.5, 5.12], "Si89": [5.47, 2.21, 0.18], "Zr90": [10.52, 0.35, 11.28], "Zr91": [8.9, 7.65, 4.44], "Zr92": [1.15, 8.77, 3.56], "Zr93": [3.38, 6.45, 4.18], "Zr94": [7.85, 6.7, 10.78], "Zr95": [2.25, 1.83, 9.44], "Zr96": [9.21, 9.27, 9.5], "Zr97": [0.13, 6.18, 1.83], "Zr98": [3.42, 6.66, 7.9], "Zr99": [1.64, 3.61, 3.38], "Zr100": [9.36, 5.58, 7.84], "Zr101": [8.28, 0.62, 8.04], "Zr102": [1.72, 9.8, 9.26], "Zr103": [4.66, 0.03, 7.9], "Zr104": [5.54, 4.06, 3.07], "Zr105": [2.9, 1.21, 1.49], "Zr106": [0.54, 8.17, 6.65], "Zr107": [6.13, 11.68, 4.51], "C108": [9.02, -0.09, 9.77]}}, "gap_in_hse06_ev": 5.61, "gap_in_r2scan_ev": 4.39, "levels": [{"charges": "+2/+1", "above_valence_edge_in_hse06_ev": 2.82, "below_conduction_edge_in_hse06_ev": 2.79, "above_valence_edge_in_r2scan_ev": 1.87}, {"charges": "+1/0", "above_valence_edge_in_hse06_ev": 3.7, "below_conduction_edge_in_hse06_ev": 1.91, "above_valence_edge_in_r2scan_ev": 2.83}, {"charges": "0/−1", "above_valence_edge_in_hse06_ev": 3.44, "below_conduction_edge_in_hse06_ev": 2.17, "above_valence_edge_in_r2scan_ev": 2.61, "notes_on_hse06": ["Here neither charge is the lowest anywhere in the gap."]}, {"charges": "−1/−2", "above_valence_edge_in_hse06_ev": 3.45, "below_conduction_edge_in_hse06_ev": 2.15, "above_valence_edge_in_r2scan_ev": 2.66}, {"charges": "+1/−1", "above_valence_edge_in_hse06_ev": 3.57, "below_conduction_edge_in_hse06_ev": 2.04, "above_valence_edge_in_r2scan_ev": 2.72}, {"charges": "+1/−2", "above_valence_edge_in_hse06_ev": 3.53, "below_conduction_edge_in_hse06_ev": 2.08, "above_valence_edge_in_r2scan_ev": 2.7}], "vertical_levels": [{"from_charge": "+2", "to_charge": "+1", "above_valence_edge_in_hse06_ev": 3.98, "below_conduction_edge_in_hse06_ev": 1.63}, {"from_charge": "+1", "to_charge": "+2", "above_valence_edge_in_hse06_ev": 1.53, "below_conduction_edge_in_hse06_ev": 4.08}, {"from_charge": "+1", "to_charge": "0", "above_valence_edge_in_hse06_ev": 4.77, "below_conduction_edge_in_hse06_ev": 0.84}, {"from_charge": "0", "to_charge": "+1", "above_valence_edge_in_hse06_ev": 2.02, "below_conduction_edge_in_hse06_ev": 3.59}, {"from_charge": "−1", "to_charge": "0", "above_valence_edge_in_hse06_ev": 1.71, "below_conduction_edge_in_hse06_ev": 3.9}, {"from_charge": "−1", "to_charge": "−2", "above_valence_edge_in_hse06_ev": 4.59, "below_conduction_edge_in_hse06_ev": 1.02}, {"from_charge": "−2", "to_charge": "−1", "above_valence_edge_in_hse06_ev": 2.38, "below_conduction_edge_in_hse06_ev": 3.23}], "u_by_charge_in_hse06_ev": {"+1": 0.88, "0": -0.26, "−1": 0.02}, "states_in_hse06": [{"charge": "+2", "unpaired_electrons": 0, "carriers": "on or beside the defect", "lowest_of_the_charges_tried_at_fermi_levels": "below 2.82 eV", "formation_energy_in_r2scan_ev": 3.77, "correction_included_in_hse06_ev": 0.52, "bonds_of_the_added_C": "O at 1.22, Zr at 2.16, Zr at 2.34 Å", "new_bonds_between_anions": ["O71–C108 at 1.22 Å"], "other_minima": [{"uncorrected_energy_over_this_in_hse06_ev": 0.25, "unpaired_electrons": 2}], "unpaired_electrons_tried_in_either_method": [0, 2], "starts": {"HSE06": 2, "r²SCAN": 13}, "largest_force_ev_per_angstrom": 0.042, "relaxed_positions_of_atoms_that_moved_over_0.15_angstrom": {"O3": [4.03, 6.39, 5.89], "O7": [9.05, 7.25, 9.09], "O8": [4.6, 9.87, 8.94], "O16": [6.11, 8.18, 7.56], "O19": [2.48, 8.44, 7.47], "O20": [9.25, 3.36, 0.14], "O22": [10.34, 4.75, 9.67], "O26": [0.2, 9.3, 8.51], "O28": [1.67, 0.73, 11.13], "O29": [10.85, 2.16, 9.87], "O31": [4.48, 7.32, 9.28], "O33": [6.49, 0.67, 8.69], "O34": [1.28, 10.62, 4.06], "O39": [7.45, 8.66, 5.36], "O48": [2.25, 8.65, 10.67], "O50": [8.18, 9.86, 7.64], "O51": [7.39, 3.95, 2.05], "O53": [0.92, 0.58, 2.22], "O54": [7.96, 10.54, 0.98], "O55": [4.16, 1.44, -0.37], "O58": [9.21, 1.26, 1.56], "O62": [6.69, 1.2, 0.62], "O64": [6.86, 8.53, 10.01], "O67": [1.63, 2.86, 1.6], "O69": [9.27, 8.53, 0.22], "O71": [-0.85, 11.07, 10.6], "Si74": [9.68, 3.24, 9.85], "Si79": [5.54, 8.51, 9.06], "Si81": [0.12, 11.34, 3.22], "Si84": [7.76, 0.56, 1.65], "Zr90": [10.81, 1.57, 11.94], "Zr98": [3.46, 6.53, 7.77], "Zr101": [8.21, 0.49, 8.0], "Zr102": [2.29, 9.63, 8.99], "C108": [9.3, 0.06, 9.81]}}, {"charge": "+1", "unpaired_electrons": 1, "carriers": "on or beside the defect", "lowest_of_the_charges_tried_at_fermi_levels": "above 2.82 eV and below 3.53 eV", "formation_energy_in_r2scan_ev": 5.64, "correction_included_in_hse06_ev": 0.12, "bonds_of_the_added_C": "O at 1.32, Zr at 2.08, Zr at 2.26 Å", "new_bonds_between_anions": ["O71–C108 at 1.32 Å"], "atoms_with_most_spin": [{"atom": "C108", "spin": 0.54}, {"atom": "O71", "spin": 0.17, "from_the_added_atom_angstrom": 1.3, "bonds": "C at 1.32, Zr at 2.14, Zr at 2.23 Å"}, {"atom": "Zr101", "spin": 0.14, "from_the_added_atom_angstrom": 2.1, "bonds": "O at 1.91, C at 2.08, O at 2.13, O at 2.28, O at 2.51, O at 2.60 Å"}], "unpaired_electrons_tried_in_either_method": [1, 3], "starts": {"HSE06": 1, "r²SCAN": 16}, "largest_force_ev_per_angstrom": 0.051, "relaxed_positions_of_atoms_that_moved_over_0.15_angstrom": {"O3": [4.05, 6.4, 5.88], "O5": [2.67, 11.49, 8.36], "O7": [9.04, 7.25, 9.11], "O8": [4.6, 9.88, 8.96], "O16": [6.14, 8.21, 7.58], "O19": [2.49, 8.47, 7.48], "O20": [9.34, 3.31, 0.18], "O22": [10.36, 4.76, 9.67], "O26": [0.21, 9.26, 8.49], "O28": [1.7, 0.61, 11.04], "O29": [10.91, 2.18, 9.81], "O31": [4.51, 7.32, 9.28], "O33": [6.46, 0.71, 8.68], "O34": [1.25, 10.61, 4.05], "O48": [2.27, 8.66, 10.66], "O51": [7.41, 3.92, 2.05], "O53": [0.88, 0.47, 2.15], "O58": [9.16, 1.18, 1.56], "O59": [1.53, 2.32, 7.6], "O61": [10.14, 10.01, 2.45], "O62": [6.63, 1.16, 0.64], "O64": [6.87, 8.54, 10.02], "O67": [1.53, 2.74, 1.55], "O71": [-0.76, 10.92, 10.66], "Si74": [9.73, 3.25, 9.88], "Si79": [5.55, 8.53, 9.07], "Si81": [0.09, 11.32, 3.21], "Zr90": [10.71, 1.29, 11.77], "Zr98": [3.49, 6.57, 7.76], "Zr102": [2.24, 9.68, 8.99], "C108": [9.28, 0.02, 9.89]}}, {"charge": "0", "unpaired_electrons": 0, "carriers": "on or beside the defect", "formation_energy_in_r2scan_ev": 8.47, "bonds_of_the_added_C": "O at 1.47, Zr at 2.07, Zr at 2.22, Zr at 2.24 Å", "new_bonds_between_anions": ["O71–C108 at 1.47 Å"], "other_minima": [{"uncorrected_energy_over_this_in_hse06_ev": 0.51, "unpaired_electrons": 2}], "unpaired_electrons_tried_in_either_method": [0, 2], "starts": {"HSE06": 3, "r²SCAN": 20}, "largest_force_ev_per_angstrom": 0.019, "relaxed_positions_of_atoms_that_moved_over_0.15_angstrom": {"O1": [0.72, 3.28, 5.15], "O6": [3.59, 6.93, 0.67], "O7": [9.02, 7.19, 9.1], "O8": [5.0, 10.1, 9.06], "O12": [2.08, 3.95, 9.89], "O14": [1.48, 6.22, 8.42], "O15": [4.35, 0.8, 5.96], "O16": [6.07, 8.19, 7.6], "O20": [9.29, 3.29, 0.17], "O22": [10.37, 4.82, 9.7], "O26": [-0.07, 9.19, 8.3], "O29": [10.94, 2.28, 9.84], "O31": [4.51, 7.49, 9.39], "O39": [7.49, 8.62, 5.44], "O43": [4.07, 2.2, 8.42], "O44": [5.17, 8.74, 1.62], "O46": [1.26, 6.38, -0.2], "O47": [3.96, 4.92, 8.19], "O48": [2.18, 8.73, 10.56], "O58": [9.09, 1.08, 1.45], "O66": [5.18, 10.23, 3.79], "O67": [1.84, 2.85, 1.58], "O70": [3.96, 3.35, 6.1], "O71": [-0.4, 10.54, 10.4], "Si74": [9.75, 3.32, 9.9], "Si75": [2.22, 7.67, 0.31], "Si79": [5.62, 8.62, 9.13], "Si85": [1.19, 5.23, 9.67], "Zr90": [10.49, 0.95, 11.41], "Zr96": [9.03, 9.24, 9.47], "Zr98": [3.51, 6.8, 7.82], "Zr101": [8.43, 0.51, 8.06], "Zr102": [1.65, 9.95, 9.12], "Zr103": [4.77, 0.17, 8.01], "C108": [9.58, -0.12, 9.66]}}, {"charge": "−1", "unpaired_electrons": 1, "carriers": "on or beside the defect", "formation_energy_in_r2scan_ev": 11.08, "correction_included_in_hse06_ev": 0.15, "bonds_of_the_added_C": "Zr at 2.10, Zr at 2.14, Zr at 2.19 Å", "atoms_with_most_spin": [{"atom": "C108", "spin": 0.73}], "unpaired_electrons_tried_in_either_method": [1], "starts": {"HSE06": 1, "r²SCAN": 13}, "largest_force_ev_per_angstrom": 0.017, "relaxed_positions_of_atoms_that_moved_over_0.15_angstrom": {"O50": [8.22, 9.99, 7.54], "O54": [7.66, 10.41, 1.15], "O63": [7.23, 12.23, 2.94], "O71": [0.12, 9.98, 10.49], "C108": [8.82, -0.11, 9.95]}}, {"charge": "−2", "unpaired_electrons": 0, "lowest_of_the_charges_tried_at_fermi_levels": "above 3.53 eV", "formation_energy_in_r2scan_ev": 13.73, "correction_included_in_hse06_ev": 0.59, "bonds_of_the_added_C": "Zr at 2.00, Zr at 2.04, Zr at 2.08 Å", "unpaired_electrons_tried_in_either_method": [0], "starts": {"HSE06": 1, "r²SCAN": 8}, "largest_force_ev_per_angstrom": 0.031, "relaxed_positions_of_atoms_that_moved_over_0.15_angstrom": {"O39": [7.52, 8.66, 5.31], "O40": [4.95, 2.97, 1.55], "O50": [8.2, 9.96, 7.52], "O54": [7.6, 10.38, 1.2], "O58": [9.14, 0.95, 1.38], "O63": [7.21, 12.24, 2.94], "Zr90": [10.4, 0.31, 11.18], "Zr105": [2.75, 1.11, 1.41], "C108": [8.8, -0.14, 9.93]}}]}